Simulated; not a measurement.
{"material": "amorphous SiO₂/largely crystalline HfO₂ with an oxide layer of B, at 3.6×10¹⁴ cations/cm²", "family": "thinner and thicker dipole layers between amorphous silica and largely crystalline hafnia", "design": {"dopant": "B", "codopant": null, "share": 50, "cations": 4}, "added_cations_1e14_per_cm2": {"B": 3.63}, "method": "Learned potentials made this structure. NEP89 quenched the two films, and PET-MAD relaxed them, and then, with every mass set to 25 u, melted the middle of the stack at 5000 K, held it at 3200 K for 4.5 ps, cooled it to 1400 K in 9 ps and then to 100 K, and relaxed it. r²SCAN at 500 eV (PAW, Γ point, dipole correction) then relaxed it for up to 12 steps, towards 0.12 eV/Å. Atoms tagged 0 stayed where the potentials put them, and those tagged 2 moved as one body. The undoped stacks' and crystalline oxides' values were calculated beforehand in the DFT code, with the same PAW files. A threshold shift is the vacuum step of a blank, which is the same stack with a layer of HfO₂, less this stack's. The blank's layer has as many cations as this one. What HSE06 adds to the blank is taken from a blank with eight. No cell was tested for whether bonds still join the silica to the hafnia.", "check_against_measurements": "At this dose the method failed its check. With La, Al and Y, mean shifts from the blank were 0.165 V off, where predicting no shift gives 0.166, though the three came out in the measured order. From the stack with no layer, which wasn't the check's zero, they were 0.05 V off. The measured values were interpolated or scaled from other doses, and the other elements and quantities are unchecked at this one. No measured shift was compared for B.", "limits": "There is no silicon channel, gate metal or fixed charge, and the layer was put at the interface by hand. The potentials have no explicit long-range electrostatics. PET-MAD's energies favour large dipoles more than r²SCAN's do, so it probably exaggerates differences between layers. The slab's free faces can set its gap. The melt's height is fixed by an assumed volume for each oxide, which the added thickness mostly repeats.", "note": "This is one small glass. Its step scatters from glass to glass by 0.6 to 1.2 V, depending on the layer, so only the mean of many is a prediction. A state's shares are as the DFT code divides it among the atoms, and another division would give other shares.", "zero_of_the_shifts": "The blank only adds HfO₂ to HfO₂, which should shift nothing, yet its vacuum step lies 0.21 ± 0.05 V from that of the stack with no layer, for an unknown cause. So the zero of these shifts is unsure by about that much, and those from the blank were mostly more negative than the measured ones. This layer's mean shift is negative from the blank and positive from the stack with no layer, so the calculation doesn't show which way it moves a threshold.", "threshold_shift_of_all_cells_V": {"mean": -0.098, "standard_error": 0.08, "cells": 127, "mean_from_the_stack_with_no_layer": 0.111}, "r2SCAN": {"vacuum_step_hafnia_less_silica_eV": -0.145, "slab_gap_eV": 4.05, "highest_filled_state_shares": {"O": 0.96, "Si": 0.0, "Hf": 0.04, "B": 0.0}, "lowest_empty_state_shares": {"O": 0.37, "Si": 0.0, "Hf": 0.62, "B": 0.0}, "threshold_shift_V": -1.269, "largest_force_left_eV_per_angstrom": 0.035, "dopants": {"B": {"effective_coordination_number": 2.72, "oxygen_bond_angstrom": 1.334, "share_of_its_oxygens_on_Si": 0.4, "share_of_its_oxygens_on_Hf": 0.5}}, "Si_O_Si_bridges": 43, "oxygens_on_one_Si": 9, "O_O_bonds": 0}, "structure_from_the_learned_potentials": {"cell_angstrom": [10.5, 10.5, 27.0], "elements": "O O O O O Si Si Si Si O Si Si O O O O O O O O Si Si O O Si Si O O O O Si O O Si Si O O Si O O Si Si Si Si O Si O O O O O O Si Si O O O Si O O O O O Si O O O O O Si O O Hf O Hf Hf Hf Hf O O O O O O O O O O O Hf O O O O O O O O O O O O O O Hf Hf Hf O O O O O Hf Hf Hf O O O O O Hf Hf Hf Hf Hf Hf O Hf O Hf Hf O O O O O Hf Hf O O Hf O O O B O B B O O O O O B", "tags": "0110100111100100111001010110001111000011111110111000011100000000001110012211112111212112212221211212122112122121212112121221222211221111212221121111111111", "positions_angstrom": [[1.5, 6.109, 8.344], [0.664, 2.915, 11.113], [9.343, 9.205, 11.573], [9.453, 1.032, 5.017], [1.721, 5.263, 16.026], [4.208, 8.184, 6.022], [9.647, 2.476, 5.812], [6.937, 5.867, 11.606], [9.647, 7.609, 11.503], [4.26, 10.229, 10.933], [8.261, 4.464, 9.145], [3.072, 6.487, 8.21], [7.533, 4.379, 7.713], [0.978, 0.274, 11.174], [8.498, 3.562, 5.398], [2.8, 2.696, 7.336], [2.638, 2.068, 9.638], [3.054, 1.885, 11.998], [2.89, 6.753, 12.213], [9.347, 2.106, 7.375], [7.524, 4.675, 6.127], [1.352, 1.672, 11.901], [7.769, 8.031, 7.456], [3.361, 4.474, 10.968], [6.704, 9.218, 7.485], [10.498, 6.565, 8.636], [8.142, 6.962, 11.709], [3.265, 4.152, 5.252], [8.193, 6.123, 5.742], [9.105, 8.671, 5.216], [3.558, 2.923, 10.679], [6.944, 2.51, 12.012], [9.388, 0.33, 9.45], [9.535, 2.848, 11.279], [9.963, 10.041, 5.528], [0.976, 9.902, 5.009], [5.645, 8.907, 6.3], [2.952, 1.328, 8.2], [6.51, 0.858, 10.328], [5.122, 2.705, 10.545], [7.618, 3.493, 13.12], [3.957, 0.34, 12.414], [9.844, 0.073, 10.961], [3.84, 6.076, 11.14], [9.628, 5.244, 8.877], [2.338, 2.895, 5.779], [9.245, 1.325, 11.784], [3.653, 6.724, 9.682], [5.402, 6.363, 11.52], [3.351, 7.867, 7.375], [0.69, 3.065, 5.647], [9.98, 10.101, 7.15], [4.397, 5.188, 5.89], [5.279, 10.498, 9.656], [5.918, 9.201, 8.939], [6.905, 4.939, 12.96], [5.934, 4.643, 5.687], [2.359, 10.478, 5.624], [3.961, 5.355, 7.458], [3.424, 9.337, 5.202], [2.252, 0.192, 7.256], [2.692, 1.472, 5.029], [4.458, 0.77, 8.464], [8.807, 7.499, 6.349], [10.143, 7.243, 7.212], [4.354, 6.725, 5.275], [10.276, 7.42, 9.996], [7.223, 5.113, 10.195], [8.753, 3.099, 9.883], [9.003, 0.622, 7.932], [7.481, 0.161, 7.502], [1.55, 4.797, 13.783], [3.914, 4.963, 21.562], [5.064, 3.212, 21.987], [0.897, 8.275, 17.398], [7.842, 2.562, 16.608], [4.648, 7.624, 16.342], [6.271, 0.281, 14.845], [10.314, 3.221, 21.991], [6.708, 8.352, 16.501], [7.651, 2.728, 14.536], [6.171, 10.42, 18.335], [2.622, 3.219, 21.938], [4.085, 3.564, 17.741], [5.384, 4.963, 20.173], [9.66, 2.105, 17.117], [9.269, 7.982, 17.277], [5.383, 8.465, 20.171], [10.31, 10.22, 21.986], [7.799, 9.492, 17.638], [7.868, 10.219, 21.937], [7.91, 8.468, 19.979], [5.385, 1.466, 20.168], [1.109, 8.368, 15.37], [2.619, 10.216, 21.934], [2.963, 8.633, 17.104], [0.161, 7.218, 12.675], [2.663, 1.471, 19.979], [5.273, 0.807, 13.178], [2.661, 8.47, 19.974], [3.106, 0.901, 16.977], [5.061, 10.215, 21.984], [5.059, 6.713, 21.986], [1.399, 2.991, 15.438], [7.872, 6.566, 16.577], [1.249, 10.221, 20.461], [4.77, 1.582, 17.874], [7.912, 4.967, 19.982], [10.31, 6.718, 21.987], [7.908, 4.582, 16.748], [7.867, 6.722, 21.937], [6.759, 6.534, 18.343], [6.502, 3.215, 20.461], [1.01, 1.522, 17.461], [1.252, 3.222, 20.463], [8.377, 7.123, 14.615], [4.794, 9.696, 15.48], [7.914, 1.471, 19.98], [0.771, 10.154, 18.2], [7.871, 3.219, 21.938], [5.733, 4.903, 17.706], [3.912, 8.464, 21.56], [9.162, 8.468, 21.565], [2.48, 4.943, 17.888], [6.498, 6.715, 20.462], [9.165, 4.968, 21.566], [2.618, 6.72, 21.93], [3.917, 1.465, 21.562], [4.086, 6.183, 17.718], [1.774, 6.818, 13.819], [6.5, 10.216, 20.461], [0.133, 8.47, 20.175], [5.905, 5.965, 15.959], [5.779, 1.755, 16.156], [0.9, 1.821, 13.415], [6.505, 3.004, 18.256], [9.166, 1.47, 21.566], [2.72, 9.785, 15.425], [0.135, 1.474, 20.175], [2.663, 4.965, 19.977], [1.247, 6.719, 20.458], [1.274, 6.582, 18.325], [1.092, 0.705, 15.472], [0.133, 4.969, 20.173], [1.13, 1.84, 14.722], [3.501, 7.517, 14.771], [1.542, 4.348, 15.04], [7.91, 8.204, 14.159], [9.106, 3.8, 12.5], [7.923, 0.32, 16.2], [7.39, 9.295, 13.809], [1.416, 3.261, 18.341], [2.901, 10.148, 13.377], [6.235, 2.023, 10.993]]}, "structure_after_r2SCAN": {"cell_angstrom": [10.5, 10.5, 27.0], "elements": "O O O O O Si Si Si Si O Si Si O O O O O O O O Si Si O O Si Si O O O O Si O O Si Si O O Si O O Si Si Si Si O Si O O O O O O Si Si O O O Si O O O O O Si O O O O O Si O O Hf O Hf Hf Hf Hf O O O O O O O O O O O Hf O O O O O O O O O O O O O O Hf Hf Hf O O O O O Hf Hf Hf O O O O O Hf Hf Hf Hf Hf Hf O Hf O Hf Hf O O O O O Hf Hf O O Hf O O O B O B B O O O O O B", "tags": "0110100111100100111001010110001111000011111110111000011100000000001110012211112111212112212221211212122112122121212112121221222211221111212221121111111111", "positions_angstrom": [[1.5, 6.109, 8.344], [0.573, 2.868, 11.052], [9.239, 9.182, 11.563], [9.453, 1.032, 5.017], [1.302, 5.333, 15.775], [4.208, 8.184, 6.022], [9.647, 2.476, 5.812], [6.815, 5.859, 11.556], [9.511, 7.59, 11.445], [4.148, 10.177, 10.898], [8.22, 4.466, 9.158], [3.072, 6.487, 8.21], [7.533, 4.379, 7.713], [0.886, 0.237, 11.134], [8.498, 3.562, 5.398], [2.8, 2.696, 7.336], [2.592, 2.032, 9.631], [2.96, 1.844, 11.984], [2.737, 6.652, 12.236], [9.347, 2.106, 7.375], [7.524, 4.675, 6.127], [1.268, 1.635, 11.854], [7.769, 8.031, 7.456], [3.28, 4.435, 10.936], [6.704, 9.218, 7.485], [10.488, 6.553, 8.637], [7.992, 6.982, 11.601], [3.265, 4.152, 5.252], [8.193, 6.123, 5.742], [9.105, 8.671, 5.216], [3.494, 2.881, 10.696], [6.845, 2.438, 12.093], [9.329, 0.308, 9.444], [9.453, 2.814, 11.265], [9.963, 10.041, 5.528], [0.976, 9.902, 5.009], [5.645, 8.907, 6.3], [2.952, 1.328, 8.2], [6.438, 0.797, 10.389], [5.054, 2.651, 10.6], [7.524, 3.499, 13.113], [3.801, 0.246, 12.398], [9.756, 0.044, 10.96], [3.717, 6.039, 11.155], [9.599, 5.243, 8.909], [2.338, 2.895, 5.779], [9.146, 1.296, 11.764], [3.591, 6.722, 9.7], [5.277, 6.337, 11.524], [3.351, 7.867, 7.375], [0.69, 3.065, 5.647], [9.98, 10.101, 7.15], [4.397, 5.188, 5.89], [5.225, 10.456, 9.672], [5.895, 9.184, 8.926], [6.82, 4.937, 12.9], [5.934, 4.643, 5.687], [2.359, 10.478, 5.624], [3.961, 5.355, 7.458], [3.424, 9.337, 5.202], [2.252, 0.192, 7.256], [2.692, 1.472, 5.029], [4.458, 0.77, 8.464], [8.807, 7.499, 6.349], [10.143, 7.243, 7.212], [4.354, 6.725, 5.275], [10.216, 7.44, 9.964], [7.123, 5.092, 10.157], [8.665, 3.082, 9.876], [9.003, 0.622, 7.932], [7.481, 0.161, 7.502], [1.353, 4.645, 13.596], [3.279, 5.037, 21.402], [4.429, 3.286, 21.827], [0.391, 8.329, 17.274], [7.416, 2.594, 16.571], [4.188, 7.739, 16.368], [5.94, 0.022, 14.973], [9.679, 3.296, 21.831], [6.272, 8.532, 16.211], [7.552, 2.882, 14.577], [5.595, 10.414, 18.174], [1.987, 3.294, 21.778], [3.574, 3.64, 17.489], [4.75, 5.037, 20.013], [9.228, 2.218, 17.061], [8.734, 7.983, 17.176], [4.748, 8.539, 20.011], [9.676, 10.295, 21.826], [7.317, 9.426, 17.665], [7.234, 10.293, 21.777], [7.276, 8.543, 19.819], [4.75, 1.54, 20.008], [0.641, 8.361, 15.262], [1.984, 10.29, 21.774], [2.427, 8.71, 17.034], [-0.039, 7.116, 12.629], [2.028, 1.546, 19.819], [5.104, 0.629, 13.212], [2.026, 8.544, 19.814], [2.602, 0.991, 16.829], [4.426, 10.289, 21.824], [4.424, 6.787, 21.826], [0.908, 3.011, 15.372], [7.342, 6.602, 16.399], [0.614, 10.295, 20.301], [4.315, 1.628, 17.654], [7.277, 5.041, 19.822], [9.675, 6.792, 21.827], [7.316, 4.666, 16.722], [7.232, 6.796, 21.777], [6.146, 6.771, 18.141], [5.868, 3.29, 20.301], [0.559, 1.577, 17.382], [0.618, 3.296, 20.303], [8.039, 7.112, 14.493], [4.254, 9.752, 15.523], [7.279, 1.545, 19.82], [0.218, 10.208, 18.08], [7.236, 3.293, 21.778], [5.213, 4.97, 17.571], [3.277, 8.538, 21.4], [8.527, 8.542, 21.405], [1.954, 5.002, 17.729], [5.864, 6.789, 20.302], [8.53, 5.042, 21.406], [1.983, 6.794, 21.77], [3.282, 1.539, 21.402], [3.559, 6.244, 17.634], [1.524, 6.689, 13.802], [5.865, 10.291, 20.301], [-0.501, 8.544, 20.015], [5.378, 6.069, 15.824], [5.433, 1.725, 15.998], [0.779, 1.801, 13.341], [5.936, 3.06, 18.132], [8.531, 1.544, 21.406], [2.219, 9.793, 15.304], [-0.5, 1.548, 20.015], [2.028, 5.039, 19.817], [0.613, 6.793, 20.298], [0.701, 6.607, 18.148], [0.568, 0.709, 15.389], [-0.502, 5.043, 20.013], [0.731, 1.839, 14.66], [3.084, 7.594, 14.761], [1.18, 4.299, 14.869], [7.691, 8.245, 14.05], [9.014, 3.77, 12.475], [7.557, 0.345, 16.325], [7.242, 9.369, 13.719], [0.882, 3.364, 18.202], [2.635, 10.117, 13.274], [6.154, 1.954, 11.061]]}, "run_times": ["melt and quench of 2 cells with the learned potential PET-MAD, 64 runs (154 atoms): 2,157 to 5,452 s each on 4 vCPUs (AMD EPYC, Intel Xeon).", "r²SCAN relaxation, 128 runs (154 atoms): 102 to 802 s each on 16 vCPUs (AMD EPYC, Intel Xeon).", "HSE06 single point, 4 runs (154 atoms): 323 to 417 s each on 16 vCPUs (AMD EPYC)."]}